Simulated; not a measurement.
{"formula": "Ag2ZnSnTe4", "space_group": "I-4", "property": "Seebeck coefficient against doping and temperature", "of": {"carriers": "holes"}, "method": {"name": "Boltzmann equation at a constant relaxation time, on HSE06's bands with spin–orbit coupling, as our own script fitted them to its levels and r²SCAN's", "program": "The DFT code and BoltzTraP2 26.3.1", "known_error": "In our tests on 16 doped crystals with gaps under 1 eV in r²SCAN, it missed 66 measured coefficients by 20 μV/K in the median, and nine in ten by under 70."}, "notes": ["BoltzTraP2 interpolated the bands from 198 k-points that symmetry leaves distinct, and misses further points near the edges by about 2 meV.", "Each mass is that of one parabolic band with as many holes and the same conductivity or Seebeck coefficient. Those are of the holes alone, and count the undoped crystal's own among them.", "The values without an axis are for grains of all orientations side by side.", "While one sign of carrier conducts, the coefficient depends on how the relaxation time changes with energy, and not on its length. The second set of values has scattering in proportion to the density of states, which in doped crystals missed measurements by more, nearly always falling short, and sometimes had the wrong sign.", "The highest power factor is sought among the dopings of 10¹⁷ to 10²¹ per cm³ that give the coefficient the carriers' own sign, and leave the Fermi level within 0.5 eV of the gap.", "Doping only moves the Fermi level in the static crystal's bands, which is crude at 10²¹ per cm³. Phonon drag and polarons are left out, and whether the crystal can be so doped or so heated isn't calculated.", "The remaining notes are on the crystal's structure and ground state.", "The ground state's two gaps alone don't show whether spin–orbit coupling has inverted the bands.", "r²SCAN+rVV10 puts Cu's and Ag's filled d levels too high, so such a compound's gap is typically 0.6 to 1.1 eV too narrow, and can close.", "With spin–orbit coupling a gap in r²SCAN+rVV10 is usually too narrow, unless the bands are inverted, so it needn't be nearer the real one than the gap without."], "caution": "Some of these results are doubtful; see the notes after them.", "values": {"net_doping_per_cm3": [1e+18, 1e+19, 1e+20, 1e+21], "seebeck_coefficient_microvolt_per_K": {"300 K": [404, 227, 92, 28], "600 K": [528, 335, 163, 57], "900 K": [378, 397, 216, 83]}, "seebeck_coefficient_with_scattering_by_density_of_states_microvolt_per_K": {"300 K": [288, 127, 50, 5], "600 K": [421, 240, 96, 12], "900 K": [-94, 291, 138, 21]}, "seebeck_coefficient_by_axis_microvolt_per_K": {"a": {"300 K": [423, 240, 92, 28], "600 K": [534, 340, 163, 56], "900 K": [366, 398, 216, 81]}, "c": {"300 K": [375, 206, 92, 28], "600 K": [518, 327, 162, 59], "900 K": [403, 395, 216, 88]}}, "conductivity_over_relaxation_time_1e18_per_ohm_m_s": {"300 K": [0.069, 0.65, 5.9, 43], "600 K": [0.06, 0.59, 5.5, 42], "900 K": [0.073, 0.54, 5.2, 41]}, "conductivity_over_relaxation_time_by_axis_1e18_per_ohm_m_s": {"a": {"300 K": [0.061, 0.61, 5.9, 43], "600 K": [0.058, 0.58, 5.5, 42], "900 K": [0.073, 0.54, 5.2, 40]}, "c": {"300 K": [0.085, 0.73, 5.8, 44], "600 K": [0.063, 0.62, 5.6, 43], "900 K": [0.074, 0.56, 5.3, 42]}}, "undoped_seebeck_coefficient_microvolt_per_K": {"600 K": -296, "900 K": -133}, "undoped_seebeck_coefficient_with_scattering_by_density_of_states_microvolt_per_K": {"600 K": -556, "900 K": -351}, "undoped_seebeck_coefficient_by_axis_microvolt_per_K": {"a": {"600 K": -314, "900 K": -159}, "c": {"600 K": -262, "900 K": -76}}, "undoped_conductivity_over_relaxation_time_1e18_per_ohm_m_s": {"600 K": 0.003, "900 K": 0.056}, "undoped_conductivity_over_relaxation_time_by_axis_1e18_per_ohm_m_s": {"a": {"600 K": 0.003, "900 K": 0.058}, "c": {"600 K": 0.003, "900 K": 0.053}}, "undoped_carriers_of_each_sign_per_cm3": {"600 K": 1.4e+16, "900 K": 3.7e+17}, "fermi_level_below_the_valence_band_top_eV": {"300 K": [-0.05, 0.02, 0.13, 0.43], "600 K": [-0.17, -0.05, 0.11, 0.42], "900 K": [-0.31, -0.14, 0.07, 0.4]}, "conductivity_mass_in_electron_masses": {"300 K": [0.41, 0.43, 0.48, 0.65], "600 K": [0.47, 0.48, 0.51, 0.66], "900 K": [0.52, 0.52, 0.54, 0.7]}, "seebeck_mass_in_electron_masses": {"300 K": [0.5, 0.56, 0.71, 0.94], "600 K": [0.66, 0.67, 0.74, 0.96], "900 K": [0.74, 0.75, 0.79, 0.97]}, "highest_power_factor_over_relaxation_time_1e10_W_per_m_K2_s": {"300 K": 5.1, "600 K": 16, "900 K": 30}, "doping_at_that_power_factor_per_cm3": {"300 K": 7e+19, "600 K": 2e+20, "900 K": 4e+20}, "seebeck_coefficient_at_that_power_factor_microvolt_per_K": {"300 K": 112, "600 K": 112, "900 K": 120}, "gap_of_these_bands_eV": 0.69}, "structure": {"cell": {"a": 6.388, "c": 12.38}, "sites": [["Ag", "2a", 0, 0, 0], ["Ag", "2c", 0, 0.5, 0.25], ["Zn", "2b", 0, 0, 0.5], ["Sn", "2d", 0, 0.5, 0.75], ["Te", "8g", 0.241, 0.2419, 0.3806]], "relaxed_in": "r²SCAN+rVV10", "starting_structure": "a calculated one, made by putting other elements into a structure from the Materials Project or the Crystallography Open Database and relaxing it with the learned potential PET-OMat"}, "ground_state": {"method": "r²SCAN+rVV10", "program": "dft", "energy_above_hull_meV_per_atom": 18, "magnetic_order": "none"}, "notes_on_the_results": {"notes": ["The bands are r²SCAN's, corrected by a fit to HSE06's own levels at 35 k-points. Near the edges the fit misses a point that is left out of it by about 2 meV, on average.", "The bands have a gap of 0.69 eV, against a gap of 0.27 eV in r²SCAN with spin–orbit coupling. HSE06 was made self-consistent on a thin k-mesh, which can widen a narrow gap by about 0.05 eV.", "Within 0.3 eV of their top, the valence bands have maxima at Γ (one valley) and at Γ (one valley, 0.07 eV lower).", "The undoped crystal's own electrons and holes change the coefficient by 10 μV/K or more up to 10¹⁸ per cm³ at 900 K, and the second set's often at heavier doping and lower temperature too. Those values hang on the gap, and on giving electrons and holes the same relaxation time.", "The undoped values hang on the gap, and the coefficient above all on the assumption that electrons and holes have the same relaxation time. At 600 K they hold only for a perfect crystal, since a real one's defects can outnumber so few carriers. At 300 K the gap is too wide for the sums to give them."]}, "run_times": {"this_property": ["r²SCAN single point, 2 runs (8 atoms): 10 s (36 k-points) and 22 s (144 k-points) on 4 vCPUs.", "r²SCAN single point with band energies, 2 runs (8 atoms, 5×5×5 k-mesh): 15 s (bands at 3 k-points) and 41 s (bands at 80 k-points) on 4 vCPUs.", "r²SCAN+SOC single point with band energies, 6 runs (8 atoms, 75 k-points): from 14 s (bands at 15 k-points) to 37 s (bands at 100 k-points) on 16 vCPUs, summing to 2.1 min.", "Gaussian-process model of a hybrid's correction to the bands, 3 runs: 2 to 3 s each on 4 vCPUs (Intel Xeon), summing to 7 s.", "HSE06+SOC single point with band energies, 2 runs (8 atoms, 16 k-points, light settings): 3.9 min (bands at 12 k-points) and 4.8 min (bands at 18 k-points) on 16 vCPUs (AMD EPYC).", "BoltzTraP2, band interpolation and Boltzmann transport (8 atoms, 8 bands, 198 irreducible k-points): 12 s on 4 vCPUs (Intel Xeon).", "BoltzTraP2, band interpolation and search for valleys (8 atoms, 8 bands, 198 irreducible k-points): 12 s on 4 vCPUs (Intel Xeon).", "Together these used 3.0 vCPU-hours."]}}